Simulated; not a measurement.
{"formula": "Rb2SnAsH", "space_group": "P2_1/m", "property": "electric field gradients and quadrupole couplings", "method": {"name": "r²SCAN+rVV10", "program": "dft", "known_error": "In our tests on 74 crystals, 83 quadrupole couplings of various elements lay typically 10% from the measured ones, and within 25% four times in five, though small ones can be far off."}, "notes": ["The gradients are for atoms at rest. Vzz is the tensor's principal value of largest size. A coupling is the size of eQVzz/h, for the isotope's tabulated quadrupole moment Q (Stone, IAEA, INDC(NDS)-0833, 2021). A site's number counts its element's sites in the structure's order.", "Spin–orbit coupling is left out, which can move the gradients at and beside Sn. In our tests it moved some heavy elements' by next to nothing, and Bi's in Bi₂Se₃ by over half.", "Our tests had no ²H."], "caution": "The crystal's structure or ground state is in some doubt; see the notes after the results.", "structure": {"cell": {"a": 6.907, "b": 4.174, "c": 10.957, "beta": 101.4}, "sites": [["Rb", "2e", 0.205, 0.25, 0.4016], ["Rb", "2e", 0.7183, 0.25, 0.9418], ["Sn", "2e", 0.685, 0.25, 0.3056], ["As", "2e", 0.1593, 0.25, 0.799], ["H", "2e", 0.4352, 0.25, 0.2071]], "relaxed_in": "r²SCAN+rVV10", "starting_structure": "a calculated one from the Alexandria database"}, "values": {"sites": {"Rb1": {"Vzz_1e21_V_per_m2": -3.55, "asymmetry": 0.11, "isotope": "87Rb", "quadrupole_coupling_size_MHz": 11.5, "highest_NQR_line_MHz": 5.75}, "Rb2": {"Vzz_1e21_V_per_m2": 2.92, "asymmetry": 0.69, "isotope": "87Rb", "quadrupole_coupling_size_MHz": 9.41, "highest_NQR_line_MHz": 5.07}, "Sn": {"Vzz_1e21_V_per_m2": -18.1, "asymmetry": 0.16}, "As": {"Vzz_1e21_V_per_m2": -20.9, "asymmetry": 0.42, "Vzz_axis": "at 88° to its shortest bond (to Sn)", "isotope": "75As", "quadrupole_coupling_size_MHz": 157, "highest_NQR_line_MHz": 80.9}, "H": {"Vzz_1e21_V_per_m2": 0.64, "asymmetry": 0.09, "isotope": "2H", "quadrupole_coupling_size_MHz": 0.044, "highest_NQR_line_MHz": 0.034}}}, "ground_state": {"method": "r²SCAN+rVV10", "program": "dft", "energy_above_hull_meV_per_atom": 0, "magnetic_order": "none"}, "notes_on_the_results": {"notes": ["By Löwdin's projections, As's p orbital along the axis of Vzz holds 1.71 electrons, and the two across it 1.22 each on average. These counts move charge from anions to cations, so they compare only between sites with like neighbours, and to about 0.03 electron. In our tests such counts followed large changes of a gradient, but not always those of about 10%.", "The remaining notes are on the crystal's structure and ground state.", "At its size, the gap in r²SCAN+rVV10 is typically 20 to 40% too narrow, by our tests, and can be under half the real one."]}, "run_times": {"this_property": ["r²SCAN+rVV10 single point with electric field gradients (10 atoms, 140 k-points): 7 s on 16 vCPUs (AMD EPYC).", "r²SCAN+rVV10 single point (10 atoms, 140 k-points): 9 s on 16 vCPUs (AMD EPYC).", "Together these used 4.3 vCPU-minutes."]}}